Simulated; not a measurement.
{"formula": "MgInGaF6", "space_group": "P312", "property": "dielectric response", "method": {"name": "r²SCAN perturbation theory, at 0 K", "program": "dft", "known_error": "In our tests against measurements, in r²SCAN, electronic permittivities of main-group and closed-shell compounds were typically 4% too high (65 crystals), and static ones under 20 were 4% off (85, mostly measured at room temperature)."}, "notes": ["The indices and the reflectance, at normal incidence, hold well below the gap and above the vibrations, and the polarisability is by Clausius and Mossotti's relation. A single permittivity is a mean over directions, and the single index and the reflectance follow from the mean electronic permittivity. The principal indices are listed lowest first, and the birefringence is their spread.", "Tensors have x along a and y in the plane of a and b, and a Born tensor is that of the atom at its site's listed position, with a row for each direction of the field.", "The listed frequencies are harmonic, at Γ and transverse, with each degenerate set given once. Stability away from Γ wasn't calculated.", "The static permittivity is for a cell that keeps its shape, so it leaves out any part from a piezoelectric strain.", "The remaining notes are on the crystal's structure and ground state.", "The gap of a halide in r²SCAN is typically 25 to 35% too narrow, by our tests."], "structure": {"cell": {"a": 5.213, "c": 5.99}, "sites": [["Mg", "1a", 0, 0, 0], ["In", "1d", "1/3", "2/3", 0.5], ["Ga", "1e", "2/3", "1/3", 0], ["F", "6l", 0.3464, 0.0515, 0.823]], "relaxed_in": "r²SCAN", "starting_structure": "a calculated one from the Alexandria database"}, "values": {"static_permittivity": 12.1, "electronic_permittivity": 2.43, "ionic_permittivity": 9.63, "refractive_index": 1.56, "principal_refractive_indices": [1.556, 1.556, 1.568], "birefringence": 0.012, "reflectance_below_the_gap": 0.048, "electronic_polarisability_Å3_per_formula_unit": 10.9, "static_permittivity_tensor": [[8.87, 0, 0], [0, 8.87, 0], [0, 0, 18.4]], "electronic_permittivity_tensor": [[2.42, 0, 0], [0, 2.42, 0], [0, 0, 2.46]], "born_charges_e": [{"site": "Mg", "mean": 2.06, "tensor": [[2.16, 0, 0], [0, 2.16, 0], [0, 0, 1.86]]}, {"site": "In", "mean": 1.73, "tensor": [[1.44, 0, 0], [0, 1.44, 0], [0, 0, 2.31]]}, {"site": "Ga", "mean": 3.07}, {"site": "F", "mean": -1.14, "tensor": [[-1.01, -0.02, 0.13], [-0.09, -1.21, -0.48], [0.06, -0.45, -1.21]]}], "infrared_active_frequencies_cm-1": [53, 56, 132, 152, 185, 223, 286, 329, 349, 423, 424, 465, 491], "permittivity_that_each_adds": [3.02, 4.84, 0.0, 0.08, 0.0, 0.15, 0.37, 0.0, 0.06, 0.67, 0.16, 0.25, 0.03], "other_optical_frequencies_cm-1": [189, 419, 519], "highest_polar_longitudinal_frequency_cm-1": 559}, "ground_state": {"method": "r²SCAN", "program": "dft", "energy_above_hull_meV_per_atom": 34, "magnetic_order": "none"}, "notes_on_the_results": {"notes": ["Of the 9.63 that the ions add to the mean permittivity, 4.84 comes from the vibration at 56 cm⁻¹ (kinetic energy 63% In and 28% F) and 3.02 from that at 53 cm⁻¹ (64% In, 21% F and 11% Ga). The polar vibrations' mean frequency, weighted by what each adds and taken over inverse squares, is 60 cm⁻¹.", "The lowest optical vibration's kinetic energy is 64% In, 21% F and 11% Ga, and the highest one's 100% F."]}, "run_times": {"this_property": ["r²SCAN DFPT Γ-point phonons, permittivity and Born charges with their ground state (9 atoms, 81 k-points, further k-points of its own for the field's response): 20 s on 16 vCPUs (AMD EPYC)."]}}